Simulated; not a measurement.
{"formula": "LiPd2Ge", "space_group": "Fm-3m", "property": "sound speeds, the Debye temperature, and rough estimates of the thermal conductivity", "method": {"name": "Christoffel's equation for sound, starting from the crystal as relaxed in optB86b-vdW", "program": "VASP 6.6.1", "run_in": "optB86b-vdW", "by_quantity": ["Debye temperature, longitudinal speed of sound, transverse speed of sound: optB86b-vdW, from the elastic constants"], "in_general": "The elastic constants, from strained cells in the ground state's own method, give the speeds and the Debye temperature. Cahill's model gives the conductivity of a glass, and Slack's formula a rough one for the crystal, with no scattering calculated and the anharmonicity guessed from Poisson's ratio. In our test on 51 measured crystals, with r²SCAN's elastic constants, Slack's was typically off by a factor of 2.6, either way. The ground state's own program gives the stresses. Our own scripts fit the elastic constants to them, and apply the published formulas."}, "structure": {"cell": {"a": 6.033}, "sites": [["Li", "4a", 0, 0, 0], ["Pd", "8c", 0.25, 0.25, 0.25], ["Ge", "4b", 0.5, 0.5, 0.5]], "relaxed_in": "optB86b-vdW", "starting_structure": "a calculated one from the Materials Project"}, "values": {"longitudinal_sound_speed_of_a_polycrystal_in_km/s": 4.43, "shear_sound_speed_of_a_polycrystal_in_km/s": 1.87, "Debye_mean_of_the_sound_speeds_in_km/s": 1.97, "highest_sound_speed_in_any_direction_in_km/s": 5.05, "lowest_sound_speed_in_any_direction_in_km/s": 0.94, "acoustic_impedance_of_a_polycrystal_in_MRayl": 39.2, "Debye_temperature_from_the_elastic_constants_in_K": 245, "least_lattice_thermal_conductivity_at_300_K_by_Cahill's_model_in_W/(m_K)": 0.73, "lattice_thermal_conductivity_at_300_K_by_Slack's_formula_in_W/(m_K)": null}, "notes_on_the_results": {"notes": ["Sound, from the elastic constants by VASP's optB86b-vdW: in a polycrystal 4.43 km/s lengthwise and 1.87 in shear, from a bulk modulus of 132 GPa, a shear modulus of 31.1 GPa and a density of 8.85 g/cm³. Its acoustic impedance is 39.2 MRayl.", "The three waves' speeds in km/s are 4.01, 2.82 and 2.82 along a. Over all directions they range from 0.94 to 5.05.", "Debye temperature: 245 K, from a mean speed of 1.97 km/s, which is over the single crystal's directions and weights the slowest waves most.", "Cahill's model gives 0.73 W/(m K) at 300 K for the conductivity that its lattice would have as a glass, which is roughly the least that it could have.", "In optB86b-vdW it is a metal, whose electrons carry and scatter heat, so Slack's estimate is left out."]}, "run_times": {"this_calculation": ["The learned potential PET-OMat, finite-difference Hessian to precondition DFT's relaxation, 2 runs (4 atoms): 10 to 11 s each on 4 vCPUs (Intel Xeon).", "VASP, optB86b-vdW relaxation in a fixed cell for the elastic constants, 2 runs (4 atoms, 17×17×17 k-mesh, 2 steps): 4.9 to 5.2 min each on 16 vCPUs (AMD EPYC).", "Together these used 2.7 vCPU-hours."]}}